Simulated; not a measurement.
{"material": "Pd(001) on Nb₂O₅(110) (B-type pentoxide structure)", "family": "metal films on oxides and halides", "design": {"metal": "Pd(001)", "substrate": "Nb2O5(110)"}, "interface": "Pd(001) on Nb₂O₅(110) (B-type pentoxide structure)", "metal_structure": "fcc", "model": "A clean film on a clean face, at 0 K. It is strained to a common cell with at least six of its atoms to a layer, and never to a smaller one or a multiple of that, even where the two lattices match, so it usually meets the face at many different sites. The work of adhesion is the work to part them, or twice the metal's surface energy if that is less. The contact angle follows from it by the Young–Dupré equation.", "method": "r²SCAN+rVV10 with PAW at 450 eV, in the DFT code. The learned potential PET-MAD searched for the face's reconstruction and the film's placing, and DFT relaxed the lowest that it found, with the ceramic's lower half held and the film's outer layers rigid. There is no dipole correction. Each material's crystal and surface energy, and an insulator's band edges, were calculated once beforehand, and aren't among this design's timed runs.", "check_against_measurements": {"summary": "The work of adhesion was compared with published wetting, mostly read at second hand (Harding 1970, Ogino 1973, Li 1992, Gladkikh 2015, and others). Nearly all is of liquid drops, whose works were divided by 0.78, the median ratio of the liquids' measured tensions to the calculated surface energies. On 46 pairs, changes were 0.73 J/m² off, against 0.84 for predicting none, but changes of substrate alone were no better than predicting none, and Fe, Co and Ni on silica came out about 1 J/m² too low. So the least change is supported only for a change of metal. A single contact angle, fitted to all pairs, does better, at 0.60. Pairs that reacted in the laboratory were left out, though some are allowed here, such as Ti on MgO. The angle was not scored, and the height and the barrier are unchecked. Three pairs that were found later, on Y₂O₃ and BaTiO₃, were missed by 0.4 to 0.6 J/m², and leave those figures nearly as they are. Only 16 of the listed crystals were compared, so the rest are unchecked, as are films of Sb, Bi and compounds.", "properties": {"work of adhesion": {"bar": "missed, with an error in a change of 0.73 J/m² where at most 0.45 was allowed, and 73% of signs right where 80% were needed", "least_change_taken_as_resolved": "0.8 J/m²"}}, "failed": {"a work of adhesion's change between two substrates": "an error in a change of 0.68 J/m², against a bar of 0.45 and 0.60 for predicting no change"}}, "warnings": ["There is no Hubbard U, and no spin unless the metal is a magnet, so electrons that pass to the oxide's cations are poorly described."], "work_of_adhesion_J_per_m2": 1.19, "work_to_part_J_per_m2": 1.19, "work_to_part_before_sides_relax_J_per_m2": 1.44, "work_to_part_by_PET_MAD_J_per_m2": 0.79, "given_back_as_sides_relax_J_per_m2": {"film": 0.03, "ceramic": 0.23}, "contact_angle_degrees": 116, "metal_surface_energy_J_per_m2": 2.1, "ceramic_surface_energy_mean_of_both_faces_J_per_m2": 1.24, "first_layer_above_highest_ceramic_atom_angstrom": 1.93, "first_layer_to_nearest_ceramic_atom": {"Pd–O": {"least_angstrom": 2.15, "mean_angstrom": 2.61, "film_atoms": 10, "film_atoms_near_the_least": 4, "near_means_within_angstrom": 0.35}, "Pd–Nb": {"least_angstrom": 2.55, "mean_angstrom": 3.21, "film_atoms": 10, "film_atoms_near_the_least": 3, "near_means_within_angstrom": 0.35}}, "in_the_top_angstrom_of_a_cell_of_the_bare_face": "2 O and 1 Nb", "area_angstrom2": 73.6, "film_principal_strains": [-0.0062, -0.0222], "angle_as_laid_between_film_shortest_in_plane_bond_and_face_shortest_repeat_degrees": 14.3, "k_mesh": [4, 3, 1], "electron_barrier_with_HSE06_edges_eV": 1.59, "ceramic_HSE06_gap_on_its_mesh_eV": 4.18, "barrier_range_over_the_middle_atoms_eV": 0.68, "barrier_definition": "The bulk's HSE06 conduction edge, lined up on the electrostatic potential at the slab's middle atoms, less the slab's r²SCAN+rVV10 Fermi level. The range is the span of those atoms' line-ups. That span is between single sites of a thin, relaxed slab, and isn't the mean's error. In 173 test designs the innermost atoms alone moved the mean by at most about 0.25 eV.", "bulk_HSE06_and_r2SCAN_edges_seconds_on_16_CPUs": 34, "crystals": ["Nb₂O₅ is indexed in C2/c, with a = 12.775 Å, b = 4.868 Å, c = 5.549 Å, β = 105.1°, as DFT relaxed it. It started from the Crystallography Open Database's entry 1528678, which PET-MAD relaxed first."], "structure_relaxed_by_PET_MAD": {"cell_angstrom": [[3.889, 6.631, 0.0], [-7.209, 6.631, 0.0], [0.0, 0.0, 27.309]], "elements": ["O", "O", "Nb", "Nb", "O", "O", "O", "O", "O", "O", "Nb", "Nb", "O", "O", "O", "O", "Nb", "Nb", "O", "O", "O", "O", "O", "O", "Nb", "Nb", "O", "O", "O", "O", "Nb", "Nb", "O", "O", "O", "O", "O", "O", "Nb", "Nb", "O", "O", "O", "O", "Nb", "Nb", "O", "O", "O", "O", "O", "O", "Nb", "Nb", "O", "O", "Pd", "Pd", "Pd", "Pd", "Pd", "Pd", "Pd", "Pd", "Pd", "Pd", "Pd", "Pd", "Pd", "Pd", "Pd", "Pd", "Pd", "Pd", "Pd", "Pd", "Pd", "Pd", "Pd", "Pd", "Pd", "Pd", "Pd", "Pd", "Pd", "Pd", "Pd", "Pd", "Pd", "Pd", "Pd", "Pd", "Pd", "Pd", "Pd", "Pd"], "positions_angstrom": [[-0.349, 4.59, 5.5], [-2.009, 11.22, 5.5], [0.198, 2.82, 6.123], [-1.462, 9.451, 6.123], [0.238, 0.98, 5.635], [-1.422, 7.611, 5.635], [-4.508, 7.196, 6.574], [1.041, 7.196, 6.574], [-5.332, 9.686, 6.653], [0.217, 9.686, 6.653], [-0.657, 6.073, 6.728], [-6.205, 6.073, 6.728], [-2.645, 9.323, 7.504], [-0.984, 2.692, 7.504], [-3.773, 12.084, 7.614], [-2.113, 5.454, 7.614], [-4.281, 8.409, 7.975], [1.267, 8.409, 7.975], [0.596, 5.135, 8.11], [-4.952, 5.135, 8.11], [-6.147, 7.551, 8.455], [-0.598, 7.551, 8.455], [-3.348, 7.197, 9.093], [2.2, 7.197, 9.093], [2.033, 5.09, 9.238], [-3.516, 5.09, 9.238], [-4.707, 9.866, 9.247], [-3.047, 3.235, 9.247], [-0.229, 2.904, 10.316], [-1.869, 9.537, 10.296], [0.149, 1.115, 10.194], [-1.514, 7.742, 10.192], [-3.311, 12.174, 10.282], [-1.648, 5.535, 10.304], [1.144, 5.231, 10.982], [-4.399, 5.243, 10.967], [-5.561, 7.694, 11.276], [-0.015, 7.666, 11.272], [-0.761, 4.412, 11.536], [-2.405, 11.054, 11.503], [-2.81, 7.374, 11.746], [2.744, 7.356, 11.755], [-3.96, 10.122, 12.118], [-2.318, 3.484, 12.141], [-4.342, 6.759, 12.526], [1.206, 6.745, 12.517], [0.377, 3.164, 12.98], [-1.3, 9.801, 12.952], [-0.504, 5.626, 12.925], [-6.05, 5.65, 12.872], [2.027, 5.36, 13.776], [-3.514, 5.352, 13.723], [-5.158, 10.038, 13.542], [-3.531, 3.388, 13.554], [-4.62, 8.095, 13.918], [0.895, 8.092, 13.879], [-1.182, 19.393, 15.804], [-3.162, 16.123, 15.844], [-5.75, 15.479, 15.817], [-3.828, 18.789, 15.756], [-6.443, 18.168, 15.78], [-9.065, 17.445, 15.871], [-4.491, 21.453, 15.859], [-7.087, 20.852, 15.842], [-2.492, 13.462, 15.861], [-0.555, 16.799, 16.018], [-3.475, 11.842, 17.894], [-1.575, 15.119, 17.892], [-4.181, 14.456, 17.837], [-2.256, 17.797, 17.875], [-4.851, 17.125, 17.794], [-7.412, 16.47, 17.854], [-2.882, 20.427, 17.835], [-5.485, 19.777, 17.823], [-8.074, 19.11, 17.856], [-6.111, 22.418, 17.893], [-1.245, 19.442, 19.863], [-3.19, 16.127, 19.863], [-5.798, 15.464, 19.863], [-3.854, 18.78, 19.863], [-6.462, 18.116, 19.863], [-9.07, 17.453, 19.863], [-4.518, 21.432, 19.863], [-7.126, 20.769, 19.863], [-2.526, 13.475, 19.863], [-0.581, 16.79, 19.863], [-3.498, 11.817, 21.809], [-1.553, 15.133, 21.809], [-4.162, 14.47, 21.809], [-2.217, 17.785, 21.809], [-4.826, 17.122, 21.809], [-7.434, 16.459, 21.809], [-2.882, 20.437, 21.809], [-5.49, 19.774, 21.809], [-8.098, 19.111, 21.809], [-6.154, 22.426, 21.809]]}, "structure_relaxed_by_DFT": {"cell_angstrom": [[3.889, 6.631, 0.0], [-7.209, 6.631, 0.0], [0.0, 0.0, 27.309]], "elements": ["O", "O", "Nb", "Nb", "O", "O", "O", "O", "O", "O", "Nb", "Nb", "O", "O", "O", "O", "Nb", "Nb", "O", "O", "O", "O", "O", "O", "Nb", "Nb", "O", "O", "O", "O", "Nb", "Nb", "O", "O", "O", "O", "O", "O", "Nb", "Nb", "O", "O", "O", "O", "Nb", "Nb", "O", "O", "O", "O", "O", "O", "Nb", "Nb", "O", "O", "Pd", "Pd", "Pd", "Pd", "Pd", "Pd", "Pd", "Pd", "Pd", "Pd", "Pd", "Pd", "Pd", "Pd", "Pd", "Pd", "Pd", "Pd", "Pd", "Pd", "Pd", "Pd", "Pd", "Pd", "Pd", "Pd", "Pd", "Pd", "Pd", "Pd", "Pd", "Pd", "Pd", "Pd", "Pd", "Pd", "Pd", "Pd", "Pd", "Pd"], "positions_angstrom": [[-0.349, 4.59, 5.5], [-2.009, 11.22, 5.5], [0.198, 2.82, 6.123], [-1.462, 9.451, 6.123], [0.238, 0.98, 5.635], [-1.422, 7.611, 5.635], [-4.508, 7.196, 6.574], [1.041, 7.196, 6.574], [-5.332, 9.686, 6.653], [0.217, 9.686, 6.653], [-0.657, 6.073, 6.728], [-6.205, 6.073, 6.728], [-2.645, 9.323, 7.504], [-0.984, 2.692, 7.504], [-3.773, 12.084, 7.614], [-2.113, 5.454, 7.614], [-4.281, 8.409, 7.975], [1.267, 8.409, 7.975], [0.596, 5.135, 8.11], [-4.952, 5.135, 8.11], [-6.147, 7.551, 8.455], [-0.598, 7.551, 8.455], [-3.348, 7.197, 9.093], [2.2, 7.197, 9.093], [2.033, 5.09, 9.238], [-3.516, 5.09, 9.238], [-4.707, 9.866, 9.247], [-3.047, 3.235, 9.247], [-0.217, 2.917, 10.285], [-1.859, 9.547, 10.276], [0.145, 1.116, 10.183], [-1.519, 7.74, 10.181], [-3.314, 12.173, 10.273], [-1.653, 5.538, 10.285], [1.149, 5.227, 10.961], [-4.4, 5.236, 10.95], [-5.57, 7.672, 11.256], [-0.022, 7.656, 11.252], [-0.777, 4.396, 11.522], [-2.424, 11.036, 11.496], [-2.821, 7.382, 11.716], [2.732, 7.371, 11.724], [-3.96, 10.11, 12.1], [-2.326, 3.488, 12.117], [-4.33, 6.732, 12.516], [1.214, 6.735, 12.51], [0.331, 3.164, 12.949], [-1.328, 9.796, 12.942], [-0.514, 5.638, 12.888], [-6.053, 5.642, 12.86], [2.012, 5.348, 13.717], [-3.5, 5.345, 13.681], [-5.198, 10.014, 13.508], [-3.557, 3.376, 13.535], [-4.65, 8.093, 13.856], [0.911, 8.106, 13.841], [-1.202, 19.383, 15.748], [-3.165, 16.14, 15.788], [-5.766, 15.476, 15.79], [-3.852, 18.792, 15.715], [-6.466, 18.162, 15.754], [-9.089, 17.455, 15.778], [-4.522, 21.462, 15.801], [-7.114, 20.858, 15.784], [-2.525, 13.476, 15.796], [-0.561, 16.807, 15.942], [-3.487, 11.852, 17.819], [-1.577, 15.124, 17.816], [-4.181, 14.468, 17.779], [-2.253, 17.808, 17.805], [-4.844, 17.136, 17.756], [-7.429, 16.479, 17.785], [-2.889, 20.432, 17.77], [-5.498, 19.784, 17.765], [-8.093, 19.119, 17.787], [-6.128, 22.426, 17.825], [-1.252, 19.45, 19.773], [-3.197, 16.135, 19.773], [-5.805, 15.472, 19.773], [-3.861, 18.787, 19.773], [-6.469, 18.124, 19.773], [-9.077, 17.461, 19.773], [-4.525, 21.439, 19.773], [-7.133, 20.776, 19.773], [-2.533, 13.482, 19.773], [-0.588, 16.798, 19.773], [-3.505, 11.825, 21.718], [-1.561, 15.14, 21.718], [-4.169, 14.477, 21.718], [-2.225, 17.792, 21.718], [-4.833, 17.129, 21.718], [-7.441, 16.466, 21.718], [-2.889, 20.445, 21.718], [-5.497, 19.782, 21.718], [-8.105, 19.119, 21.718], [-6.161, 22.434, 21.718]]}, "run_times": ["search of a film's placings with PET-MAD (96 atoms): 100 s on 16 vCPUs (AMD EPYC).", "r²SCAN+rVV10 relaxation of a slab, 5 runs (40 to 96 atoms): 71 to 333 s each on 16 vCPUs (AMD EPYC, Intel Xeon).", "r²SCAN+rVV10 levels of a slab (96 atoms): 142 s on 16 vCPUs (AMD EPYC)."]}